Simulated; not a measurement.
{"formula": "ReF6", "space_group": "Pnma", "property": "a calculation that gave no result", "of": {"calculation": "magnetocrystalline anisotropy", "settings": {"functional": "r2SCAN", "self-consistent": false}}, "method": {"name": "magnetocrystalline anisotropy, for the crystal as relaxed in r²SCAN+rVV10", "program": "dft"}, "notes": ["The remaining notes are on the crystal's structure and ground state.", "Without a U, the gap in r²SCAN+rVV10 of a compound with moments on an open d shell can be several times too narrow.", "The magnetic orders were compared without spin–orbit coupling, which is strong on Re, and can change which is lowest.", "r²SCAN+rVV10 can choose the wrong magnetic order, or give one to a crystal that really has none."], "caution": "The crystal's structure or ground state is in some doubt; see the notes after the results.", "structure": {"cell": {"a": 9.196, "b": 8.463, "c": 4.797}, "sites": [["Re", "4c", 0.1275, 0.25, 0.0876], ["F", "4c", 0.0073, 0.25, 0.7793], ["F", "4c", 0.248, 0.25, 0.3964], ["F", "8d", 0.0139, 0.0941, 0.2389], ["F", "8d", 0.2413, 0.0938, 0.9386]], "relaxed_in": "r²SCAN+rVV10", "starting_structure": "a calculated one from the Materials Cloud three-dimensional crystals database, as copied in the data set Massive Atomic Diversity"}, "ground_state": {"method": "r²SCAN+rVV10", "program": "dft", "energy_above_hull_meV_per_atom": 0, "magnetic_order": "ferromagnetic", "kind_of_order_is_decided_in_this_method": false}, "notes_on_the_results": {"notes": ["The anisotropy is not settled, since the spins' response to spin–orbit coupling could not be solved in second variation. Self-consistent runs, which don't need that response, weren't made.", "The remaining notes are on the crystal's structure and ground state.", "The magnetic order is undecided, since the lowest states are too close to rank with confidence.", "The gap depends on the order: in r²SCAN+rVV10 and on the same k-points, another state, with opposed spins and no net moment, has a gap that is 0.06 eV wider."]}, "run_times": {"this_calculation": ["r²SCAN single point with force-theorem magnetic anisotropy, stopped by an error (28 atoms, 54 k-points, spin-polarised): 37 s on 16 vCPUs (AMD EPYC).", "r²SCAN single point (28 atoms, 54 k-points, spin-polarised): 25 s on 16 vCPUs (AMD EPYC).", "pymatgen, Ewald sums of magnetic dipoles: 1 s on 4 vCPUs (AMD EPYC).", "Together these used 17 vCPU-minutes."]}}